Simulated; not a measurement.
{"series": "A molecule breaks one of a surface atom's bonds (the etchant: HCl; the proton's relay: none; the surface: β-Si₃N₄(0001) with 6.0 NH₂ and 6.0 NH per nm²; the site: 1; the bond: to *N (a back bond); the atom's bonds to the solid: 3)", "what_changes": "the atom's end groups", "about": "These values are gathered from the members' own records, and the series may have further members that aren't given here. A pair of members is compared in the methods that have both. The methods disagree on it if two put it in opposite orders, each by more than any stated margin, and it's otherwise too close to tell if one is within that margin. Signs are counted likewise. A percentage is null where the mean size is within the margin. Agreement between methods doesn't show that they're right.", "quantities": [{"quantity": "the reaction energy, in eV", "methods_and_checks": ["Plane-wave PAW DFT on slabs in the DFT code, with no zero-point terms. A learned potential proposed the structures, r²SCAN+rVV10 converged them, and any other method is a single point on those. Where 17 saddles from the same search were set against experiments, mostly for small molecules on silicon and metals, r²SCAN+rVV10's energy from the gas was off by 0.38 eV on average (70% of their mean size), and too low in 16. Against seven measured activation energies of eliminations from silanes, halodisilanes and germanes in the gas, r²SCAN+rVV10 with zero-point terms was off by 0.18 eV on average (8%), and missed our mark on the changes between like reactions (0.28 eV off, or about 100% of their mean size). On those molecules ωB97M-V (7%) and CCSD(T) (5%) met our marks. The highest step of one atom's removal didn't predict the measured activation energies of eight whole etches of Si and SiO₂, and missed our mark. Three of those, all by halogens or their atoms, had a stage for which no path to a stable product was found, and the other five were off by 0.8 eV on average (about 80%). RPBE has no dispersion term, so can put a state that dispersion binds, as it does a large adsorbed molecule, far too high. The methods' agreement is therefore also counted without it."], "members": [{"member": "(NH₂)", "note": "Its own record lists a doubt. It's to the lowest product found. The first search's product gives +0.51 eV in r²SCAN+rVV10. ", "r²SCAN+rVV10": 0.21, "HSE06-D3(BJ)": 0.25, "rev-vdW-DF2": 0.28, "RPBE": 0.66, "ωB97M-V": 0.31}, {"member": "F", "note": "Its own record lists a doubt. In its adsorbed complex a proton is shared or has passed to a base. It's to the lowest product found, which is at another bond or site than the path. The path's own is +1.22 eV in r²SCAN+rVV10. ", "r²SCAN+rVV10": 0.26, "HSE06-D3(BJ)": 0.33, "rev-vdW-DF2": 0.35, "RPBE": 0.72, "ωB97M-V": 0.33}], "agreement": {"margin": 0.03, "all methods but RPBE": {"on_each_member's_sign": {"agree": 2, "disagree": 0}, "on_each_pair's_order": {"agree": 0, "disagree": 0, "too_close_to_tell": 1}}, "all methods": {"on_each_member's_sign": {"agree": 2, "disagree": 0}, "on_each_pair's_order": {"agree": 0, "disagree": 0, "too_close_to_tell": 1}}, "HSE06-D3(BJ) against r²SCAN+rVV10": {"on_each_member's_sign": {"agree": 2, "disagree": 0}, "on_each_pair's_order": {"agree": 1, "disagree": 0}, "mean_difference": 0.055, "mean_absolute_difference_as_percent_of_the_mean_size": 23.4, "mean_absolute_difference_in_changes_between_members_as_percent_of_their_mean_size": 60.0}, "rev-vdW-DF2 against r²SCAN+rVV10": {"on_each_member's_sign": {"agree": 2, "disagree": 0}, "on_each_pair's_order": {"agree": 1, "disagree": 0}, "mean_difference": 0.08, "mean_absolute_difference_as_percent_of_the_mean_size": 34.0, "mean_absolute_difference_in_changes_between_members_as_percent_of_their_mean_size": 40.0}, "ωB97M-V against r²SCAN+rVV10": {"on_each_member's_sign": {"agree": 2, "disagree": 0}, "on_each_pair's_order": {"agree": 0, "disagree": 0, "too_close_to_tell": 1}, "mean_difference": 0.085, "mean_absolute_difference_as_percent_of_the_mean_size": 36.2, "mean_absolute_difference_in_changes_between_members_as_percent_of_their_mean_size": 60.0}, "RPBE against r²SCAN+rVV10": {"on_each_member's_sign": {"agree": 2, "disagree": 0}, "on_each_pair's_order": {"agree": 1, "disagree": 0}, "mean_difference": 0.455, "mean_absolute_difference_as_percent_of_the_mean_size": 193.6, "mean_absolute_difference_in_changes_between_members_as_percent_of_their_mean_size": 20.0}}}]}